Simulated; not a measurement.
{"formula": "FeCr2S4", "space_group": "C2/m", "property": "Bader charges", "method": {"name": "r²SCAN, with Bader's analysis of the density", "program": "our DFT code", "known_error": "In our tests on over 100 crystals, our DFT code's and VASP's mean charges of an element differed by 0.01 e in the median, and by about 0.3 e at most, in perchlorates, where our DFT code's match a calculation with all the electrons."}, "notes": ["Sites are numbered by element in the order of the structure's list, and are given only where an element's atoms differ by 0.05 e or more.", "A Bader charge is not an oxidation state: in a salt it's usually smaller, and in an alloy it also counts how the atoms share the space.", "Our own script averages the atoms' charges, and gives any maximum of the density on a bond between two like atoms of a non-metal or metalloid to those atoms.", "The remaining notes are on the crystal's structure and ground state.", "r²SCAN's large moments can open a gap in a chalcogenide or pnictide of Fe, Co or Ni that is really a metal, as FeSe is, though a real gap may also be over twice as wide.", "r²SCAN can choose the wrong magnetic order, or give one to a crystal that really has none."], "caution": "The crystal's structure or ground state is in some doubt; see the notes after the results.", "values": {"mean_charges_e": {"Fe": 1.15, "Cr": 1.39, "S": -0.98}, "charges_of_unlike_sites_e": {"S1": -0.92, "S2": -1.04}, "mean_basin_volumes_Å3": {"Fe": 10.5, "Cr": 9.5, "S": 22.1}}, "structure": {"cell": {"a": 12.849, "b": 3.458, "c": 6.03, "beta": 118.29}, "sites": [["Fe", "2a", 0, 0, 0], ["Cr", "4i", 0.2609, 0, 0.2715], ["S", "4i", 0.1299, 0, 0.4519], ["S", "4i", 0.366, 0, 0.0291]], "relaxed_in": "r²SCAN", "starting_structure": "a calculated one from the Materials Project"}, "ground_state": {"method": "r²SCAN", "program": "our DFT code", "energy_above_hull_meV_per_atom": null, "magnetic_order": "ferrimagnetic", "kind_of_order_is_decided_in_this_method": false}, "notes_on_the_results": {"notes": ["The remaining notes are on the crystal's structure and ground state.", "The magnetic order is undecided, since the lowest states are too close to rank with confidence.", "The gap depends on the order: in r²SCAN and on the same k-points, another state, with opposed spins and no net moment, has a gap of 0.50 eV."]}, "run_times": {"this_property": ["Our DFT code, r²SCAN single point with Bader charges (7 atoms, 432 k-points, spin-polarised): 20 s on 16 vCPUs (Intel Xeon)."]}}